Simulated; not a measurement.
{"formula": "Ag4HfTe4", "space_group": "I-42m", "property": "piezoelectric response", "method": {"name": "r²SCAN+rVV10, from the Berry phases and stresses of strained cells, the Born charges and the vibrations at Γ, at 0 K, with the response to a field in r²SCAN", "program": "dft", "known_error": "In our tests of r²SCAN on three crystals like wurtzite, d₃₃ was 2 to 20% from the measured one, and a soft crystal's coefficients, or those whose electrons' and atoms' parts largely cancel, can be much further off."}, "notes": ["The coefficients are the independent ones of one domain, in Voigt's notation, with x along a and y in the plane of a and b. e is for a held strain, and d for a free crystal. Both change sign in the inverted crystal.", "The values leave out spin–orbit coupling.", "The remaining notes are on the crystal's structure and ground state.", "r²SCAN+rVV10 puts Cu's and Ag's filled d levels too high, so such a compound's gap is typically 0.6 to 1.1 eV too narrow, and can close.", "With spin–orbit coupling a gap in r²SCAN+rVV10 is usually too narrow, so it needn't be nearer the real one than the gap without."], "structure": {"cell": {"a": 6.438, "c": 12.875}, "sites": [["Ag", "4c", 0, 0.5, 0], ["Ag", "4e", 0, 0, 0.2443], ["Hf", "2a", 0, 0, 0], ["Te", "8i", 0.2494, 0.2494, 0.1236]], "relaxed_in": "r²SCAN+rVV10", "starting_structure": "a calculated one from the Alexandria database"}, "values": {"largest_longitudinal_e_C_per_m2": 0.15, "largest_longitudinal_d_pC_per_N": 5.6, "largest_shear_d_pC_per_N": 13.5, "size_of_hydrostatic_d_pC_per_N": 0.0, "largest_longitudinal_g_mV_m_per_N": 70.0, "largest_thickness_coupling_k2_percent": 0.4, "largest_shear_thickness_coupling_k2_percent": 2.8, "largest_clamped_film_e31f_C_per_m2": 0.21, "largest_harvesting_figure_GPa": 0.55, "e_C_per_m2": {"e14": -0.17, "e36": -0.05}, "d_pC_per_N": {"d14": -13.5, "d36": -2.3}, "elastic_constants_GPa": {"C11": 58.8, "C12": 32.6, "C13": 37.0, "C33": 61.6, "C44": 12.5, "C66": 20.0}}, "ground_state": {"method": "r²SCAN+rVV10", "program": "dft", "energy_above_hull_meV_per_atom": 60, "magnetic_order": "none"}, "notes_on_the_results": {"notes": ["The longitudinal e is largest in size along (x, y, z) = (0.58, 0.58, 0.58), at −0.15 C/m². Of that, +0.07 comes from the electrons with the atoms held, and −0.22 from the atoms' shifts, to which the vibration at 135 cm⁻¹ (53% Te and 46% Ag, by kinetic energy) gives −0.11.", "A plate's most nearly longitudinal thickness vibration has a coupling k² of up to 0.4%, with the plate's normal along (x, y, z) = (0.57, 0.57, 0.59). Along it, the static permittivity with the cell held is 8.9, and the stiffness against stretching is 64 GPa. A shear thickness vibration's k² is up to 2.8%, with the normal along the lattice's [110]. Its motion is along (x, y, z) = (0.00, 0.00, 1.00), with an e of 0.17 C/m² in size and a stiffness at zero field of 12.5 GPa. The static permittivity along that normal is 9.0.", "In a film that its substrate holds in the plane, the transverse coefficient e₃₁,f, which is the charge on its faces for a stretch in the plane, is up to 0.21 C/m² in size, with the film's normal along (x, y, z) = (0.59, 0.59, 0.56). With that normal, e₃₁,f is +0.21 C/m² for a stretch along (x, y, z) = (−0.39, −0.39, 0.83), against +0.11 for one across that. Of the +0.21, −0.07 comes from the electrons with the atoms held, and +0.28 from the atoms' shifts, to which the vibration at 135 cm⁻¹ (53% Te and 46% Ag, by kinetic energy) gives +0.17. The harvesting figure e₃₁,f²/ε is up to 0.55 GPa, with the normal along (x, y, z) = (0.59, 0.59, 0.56), where the film's relative permittivity is 9.0.", "In size, the largest longitudinal d is 5.6 pC/N, along (x, y, z) = (0.58, 0.58, 0.58). The largest voltage coefficient g of a plate with electrodes on its faces, which is d over the free crystal's permittivity, both along its normal, is 70.0 mV m/N, along (x, y, z) = (0.57, 0.57, 0.58). The largest shear coefficient of any cut is 13.5 pC/N in size, with the field along a, and the shear in the plane normal to the field. The crystal isn't polar, so an equal pressure on all sides gives no polarisation."]}, "run_times": {"this_property": ["r²SCAN+rVV10 finite-difference Γ-point phonons with their ground state (9 atoms, 75 k-points): 43 s on 16 vCPUs (AMD EPYC).", "r²SCAN DFPT permittivity and Born charges with their ground state (9 atoms, 75 k-points, further k-points of its own for the field's response): 28 s on 16 vCPUs (AMD EPYC).", "r²SCAN+rVV10 single point with Berry-phase polarisation, 5 runs (9 atoms, 4×4×4 k-mesh): 16 to 23 s each on 4 vCPUs (AMD EPYC), summing to 98 s.", "Together these used 25 vCPU-minutes."]}}